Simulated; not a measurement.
{"material": "amorphous Ga₂₉Ge₂₉In₂₉Zn₁₃ oxide", "nominal_atomic_percent": {"Ga": 11.24, "Ge": 11.24, "In": 11.24, "O": 61.24, "Zn": 5.04}, "how_its_cells_were_made": "The learned potential PET-MAD-S 1.6 cooled 6 melts of about 98 atoms (starting temperature 3300 to 3700 K) at 73 to 81 K/ps, with its pressure corrected to DFT's, to 45% of their starting temperature, and then to 300 K in a few ps. VASP, in r²SCAN+rVV10 without spin, then relaxed each glass's atoms and volume at 0 K. Springs kept the hot anions from pairing. So fast a quench leaves more disorder than a real glass has, and the composition may really crystallise or unmix.", "cell": "Number 1 of 6. One cell's values scatter about the glass's.", "atoms_in_the_cell": {"Ga": 11, "Ge": 11, "In": 11, "O": 60, "Zn": 5}, "structure": {"method": "A learned potential's quench, last relaxed in r²SCAN+rVV10 by our DFT code.", "cubic_cell_side_angstrom": 10.861, "positions_angstrom": {"Ga": [[4.71, 8.2, 2.67], [7.53, 9.86, 7.33], [3.7, 5.85, 0.38], [3.77, 0.07, 3.31], [5.22, 10.8, 9.14], [1.75, 8.12, 7.91], [8.02, 7.27, 2.03], [9.23, 4.69, 6.87], [0.97, 4.8, 4.47], [3.02, 10.35, 6.57], [3.16, 6.95, 5.55]], "Ge": [[4.88, 4.96, 7.62], [6.58, 2.95, 3.54], [9.32, 10.3, 2.68], [1.53, 1.71, 4.82], [3.26, 9.07, 10.76], [2.0, 5.06, 8.68], [0.95, 2.64, 10.21], [1.37, 9.18, 2.14], [9.81, 6.89, 9.15], [8.99, 0.84, 0.13], [6.82, 6.36, 9.71]], "In": [[6.11, 6.36, 4.86], [7.17, 2.84, 8.76], [6.38, 10.25, 4.61], [8.74, 1.52, 5.75], [4.87, 1.68, 6.32], [8.98, 4.91, 3.84], [9.0, 4.31, 0.26], [10.69, 10.39, 8.75], [0.84, 5.68, 1.16], [2.61, 2.82, 2.1], [5.69, 1.26, 0.87]], "O": [[8.13, 5.29, 1.86], [5.71, 6.34, 8.33], [4.47, 7.55, 4.39], [2.93, 9.28, 2.93], [1.96, 6.28, 7.45], [3.86, 7.71, 0.96], [10.8, 1.25, 9.93], [0.1, 9.77, 3.25], [3.08, 8.52, 9.16], [7.39, 0.18, 0.73], [1.7, 9.71, 0.5], [8.42, 10.77, 4.12], [8.99, 7.04, 3.67], [10.2, 5.56, 8.12], [5.42, 5.43, 0.04], [6.61, 9.66, 8.87], [2.63, 1.46, 6.14], [0.85, 7.53, 2.13], [10.51, 8.19, 5.72], [5.43, 9.93, 2.78], [5.94, 4.58, 3.72], [8.22, 2.95, 4.19], [0.12, 3.7, 0.5], [5.74, 1.72, 4.4], [0.11, 8.2, 8.86], [4.18, 0.29, 7.75], [4.5, 10.3, 10.79], [9.16, 10.2, 10.06], [2.09, 5.93, 10.24], [2.02, 0.93, 3.33], [1.28, 10.1, 7.35], [8.63, 2.99, 7.28], [4.21, 1.52, 2.21], [6.85, 0.6, 6.47], [2.86, 4.91, 1.73], [10.36, 4.35, 5.46], [8.69, 8.97, 1.75], [1.74, 6.41, 4.59], [4.43, 5.61, 6.07], [1.98, 3.32, 4.19], [1.07, 3.57, 8.7], [7.1, 7.45, 0.24], [3.62, 4.37, 8.65], [8.48, 2.41, 10.39], [5.73, 3.45, 7.24], [6.29, 7.1, 2.76], [2.89, 8.49, 6.46], [8.16, 7.36, 8.76], [9.25, 10.57, 7.14], [2.44, 2.29, 0.12], [4.26, 10.63, 5.11], [9.97, 6.27, 10.81], [6.61, 2.94, 1.78], [5.76, 1.65, 9.65], [9.81, 0.82, 1.69], [10.86, 4.93, 2.91], [7.64, 4.78, 9.59], [10.81, 1.12, 5.3], [7.96, 5.72, 5.81], [7.09, 8.68, 5.9]], "Zn": [[7.53, 9.27, 10.65], [0.11, 7.48, 3.98], [8.71, 7.63, 5.62], [10.73, 10.04, 5.8], [6.14, 5.07, 1.79]]}}, "density": {"method": "The volume that VASP's r²SCAN+rVV10 gave after the learned potential's quench.", "known_error": "It was 4% from the measured density (root mean square) in 45 oxide glasses and dense films.", "g_per_cm3": 5.34}, "thermal_conductivity": {"method": "Calculated by the harmonic theory of Allen and Feldman, in r²SCAN+rVV10 without spin, by our plane-wave PAW DFT code. That relaxed the cell's atoms again at its volume, to 0.003 eV/Å, and found its force constants by perturbation theory, at 500 eV and Γ. They were interpolated to 4×4×4 wavevectors, with the long-ranged forces of the Born charges. A mode's diffusivity sums its couplings to the others by the heat flux, and we gave that sum's delta function a Gaussian's standard deviation of 1.1 meV, which is four spacings of the lower half of the modes. The modes have Bose–Einstein statistics, and the structure is frozen at every temperature. Anharmonicity, the long free paths of sound waves, any electrons' heat and a film's interfaces are left out.", "known_error": "It usually reads low, and it failed its check on films. For about 55 bulk oxide glasses at room temperature, it gave a median 0.8 of the measured value, and 0.65 to 1.1 for eight in ten. About a quarter of those were measured as diffusivities, which we multiplied by our own heat capacities. For 19 oxide and nitride films the median was 0.8 too, but that range was 0.5 to 1.6, and it predicted the changes between one laboratory's films no better than assuming none. In–Zn and In–Ga–Zn oxides read 0.45 to 0.75, and no oxide of Hf or Zr could be checked. Other temperatures are nearly unchecked, and the cold values can be much lower still, as Si₃N₄'s was at 100 K.", "at_300_k_w_per_m_k": 0.681, "along_x_y_and_z_at_300_k_w_per_m_k": [0.714, 0.666, 0.663], "by_temperature_w_per_m_k": {"100 K": 0.406, "150 K": 0.523, "200 K": 0.597, "250 K": 0.646, "300 K": 0.681, "400 K": 0.724, "500 K": 0.748, "600 K": 0.762}}, "dielectric_response": {"method": "Perturbation theory in r²SCAN+rVV10 by our DFT code, on a shifted 2×2×2 mesh, with the ions' part from the harmonic modes at Γ. One soft mode can dominate that part in a cell.", "known_error": "These weren't themselves checked against measurements. In 356 oxide cells both constants were a median 2% above those of a method in VASP, whose static constant erred by about 25% against measured oxides. That one was 1.6 to 1.8 times too high for five of nine films with much La or Zr, and only 0.4 to 0.6 of the four highest measured constants, those of Nb₂O₅, SrTa₂O₆, LaLuO₃ and a bismuth borate.", "electronic_dielectric_constant": 3.61, "static_dielectric_constant": 10.1, "mean_born_charges_e": {"Ga": 2.97, "Ge": 3.36, "In": 3.24, "O": -1.93, "Zn": 2.07}}, "run_times": ["r²SCAN+rVV10 relaxation, perturbation theory with a field and Allen–Feldman sums in our DFT code (98 atoms): 574 s on 16 vCPUs (AMD EPYC)."]}